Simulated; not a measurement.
{"formula": "Sc2Te3", "space_group": "P-31c", "property": "electric field gradients and quadrupole couplings", "method": {"name": "r²SCAN+rVV10", "program": "dft", "known_error": "In our tests on 74 crystals, 83 quadrupole couplings of various elements lay typically 10% from the measured ones, and within 25% four times in five, though small ones can be far off."}, "notes": ["The gradients are for atoms at rest. Vzz is the tensor's principal value of largest size. A coupling is the size of eQVzz/h, for the isotope's tabulated quadrupole moment Q (Stone, IAEA, INDC(NDS)-0833, 2021). A site's number counts its element's sites in the structure's order.", "Spin–orbit coupling is left out, which can move the gradients at and beside Te. In our tests it moved some heavy elements' by next to nothing, and Bi's in Bi₂Se₃ by over half.", "The remaining notes are on the crystal's structure and ground state.", "The ground state's band edges weren't searched for again with spin–orbit coupling, so its gap with that may be too wide. The ground state's two gaps alone don't show whether spin–orbit coupling has inverted the bands.", "With spin–orbit coupling a gap in r²SCAN+rVV10 is usually too narrow, unless the bands are inverted, so it needn't be nearer the real one than the gap without."], "caution": "Some of these results are doubtful; see the notes after them.", "structure": {"cell": {"a": 7.139, "c": 13.571}, "sites": [["Sc", "2b", 0, 0, 0], ["Sc", "2c", "1/3", "2/3", 0.25], ["Sc", "4f", "1/3", "2/3", 0.5077], ["Te", "12i", 0.0058, 0.3346, 0.1251]], "relaxed_in": "r²SCAN+rVV10", "starting_structure": "a calculated one from the Open Quantum Materials Database"}, "values": {"sites": {"Sc1": {"Vzz_1e21_V_per_m2": -0.9, "asymmetry": 0.0, "Vzz_axis": "along c", "isotope": "45Sc", "quadrupole_coupling_size_MHz": 4.76, "highest_NQR_line_MHz": 1.02}, "Sc2": {"Vzz_1e21_V_per_m2": -1.01, "asymmetry": 0.0, "Vzz_axis": "along c", "isotope": "45Sc", "quadrupole_coupling_size_MHz": 5.39, "highest_NQR_line_MHz": 1.15}, "Sc3": {"Vzz_1e21_V_per_m2": -0.87, "asymmetry": 0.0, "Vzz_axis": "along c", "isotope": "45Sc", "quadrupole_coupling_size_MHz": 4.65, "highest_NQR_line_MHz": 0.997}, "Te": {"Vzz_1e21_V_per_m2": -5.33, "asymmetry": 0.8}}}, "ground_state": {"method": "r²SCAN+rVV10", "program": "dft", "energy_above_hull_meV_per_atom": 0, "magnetic_order": "none"}, "notes_on_the_results": {"notes": ["Where the asymmetry is near 1, Vzz's sign and axis say little.", "The remaining notes are on the crystal's structure and ground state.", "In r²SCAN+rVV10, a gap as narrow as this crystal's is often half the real one, or less."]}, "run_times": {"this_property": ["r²SCAN+rVV10 single point with electric field gradients (20 atoms, 75 k-points): 13 s on 16 vCPUs (AMD EPYC)."]}}